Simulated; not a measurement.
{"material": "LuB₂ on 3C-SiC(110)", "family": "contacts to silicon carbide", "design": {"semiconductor": "3C-SiC", "face": "(110)", "contact": "LuB2"}, "name": "LuB₂ on 3C-SiC(110)", "semiconductor": "3C-SiC", "semiconductor_face": "(110)", "contact": "LuB2", "contact_structure": "relaxed from COD 1510749", "contact_space_group": "P6/mmm", "spin": "none, so any magnetic order is left out", "terminating_element": null, "segregated_element": null, "method": "Periodic cells of alternating semiconductor and contact, each with two interfaces and its own orientation of the contact, which takes the strain. The learned potential PET-MAD chose each cell's endings and arrangement. Our DFT code then relaxed all but the semiconductor's middle in r²SCAN (PAW, 480 eV). A barrier joins r²SCAN's Fermi level to the bulk's HSE06 band edges through the electrostatic potential in that middle, with spin–orbit coupling in the valence edge. It and the interface energy are means of the cell's two interfaces. The interface energy is against the bulk semiconductor and the strained contact, whose strain energy is the learned potential's, at the chemical potentials given, which are in the middle of any range that is left free, and against the pure element for any added atoms. That with no reservoir has each cell at the potentials that favour it least, of those that the two crystals allow. A relaxation has settled once its forces are under 0.12 eV/Å and the next step promises under 0.03 eV, or once they are under 0.35 eV/Å and two steps have gained under 0.03 eV.", "check_against_measurements": {"summary": "This method failed its comparison with measurements on such contacts. Against 8 published barriers of cleanly laid or reacted contacts on bare 6H-SiC, it was 0.39 eV off (root mean square), and 0.18 eV too high on average. Seven more, on oxygen-covered 3C-SiC, were 0.71 eV too low. Over all 15, the difference between two contacts was 0.51 eV off, which is worse than the 0.41 eV of predicting none, and had the right sign in only 12 of 23 pairs that differ by 0.2 eV or more. Most compounds, and interface energies, are unchecked. The calculated gaps are 0.11 to 0.14 eV under the measured ones in Hara's thesis (Kyoto University). So these values are this method's, and aren't known to be a real contact's.", "properties": {}}, "known_limit": "Where our DFT code holds a lanthanide's 4f shell in the core, it uses pslibrary's PAW files with an added f projector. That projector was set by agreement with VASP, so a repeat in VASP isn't wholly independent.", "notes": ["with one cell, the barrier is that of the arrangement found, and another search could give a different one", "the 4f electrons of Lu are held in the core, as for a trivalent atom", "every interface is clean and at 0 K; the search lets the outer 3 to 4 Å of each crystal mix, which for a reactive metal can take up most or all of the contact, as that may be only 11 Å thick", "the search is short and can miss the lowest arrangement, and the barriers have no image lowering or band bending", "the k-mesh is shifted to leave out the zone's centre, so states at a band's very edge aren't sampled; a negative barrier means that the Fermi level lies in the band, and its size is rough", "VASP supplied the band edges' small steps from the k-mesh to the true extrema, and the spin–orbit shift"], "electron_barrier_eV": 0.83, "hole_barrier_eV": 1.39, "hse06_band_gap_eV": 2.22, "interface_energy_J_per_m2": 2.51, "interface_energy_with_no_reservoir_J_per_m2": 2.51, "values_are": "means over the cells", "cells_without_a_result": 0, "barrier_standard_error_eV": 0.27, "barrier_standard_error_is": "from the 0.27 eV by which such a contact's cells usually scatter", "chemical_potentials_against_the_elements_eV": {"Si": -0.36, "C": -0.36, "Lu": -1.19, "B": -0.59}, "cells": [{"contact_face": "(11-20)", "contact_strains_percent": [1.8, -4.8], "area_angstrom2": 40.2, "formula": "C43B32Lu16Si43", "electron_barrier_eV": 0.83, "hole_barrier_eV": 1.39, "interface_energy_J_per_m2": 2.51, "k_mesh": [6, 4, 1], "largest_force_eV_per_angstrom": 0.075, "relaxation_settled": true, "thickest_mixed_layer_angstrom": 0.0, "contact_atoms": 48, "contact_atoms_over_3.6_angstrom_from_the_semiconductors": 28, "structure_from_the_learned_potential": {"lattice_angstrom": [[3.079, 4.354, 0.0], [-6.157, 4.354, 0.0], [1.532, -2.188, 35.761]], "species": ["Lu", "B", "B", "B", "B", "Lu", "Lu", "B", "B", "B", "Lu", "B", "B", "B", "B", "B", "Lu", "Lu", "C", "C", "Si", "Si", "Si", "Si", "C", "C", "C", "Si", "C", "C", "Si", "Si", "Si", "C", "Si", "C", "Si", "C", "Si", "C", "Si", "C", "Si", "C", "Si", "C", "Si", "C", "Si", "C", "Si", "C", "Si", "C", "Si", "C", "Si", "C", "Si", "C", "Si", "C", "Si", "C", "Si", "C", "Si", "C", "Si", "C", "Si", "C", "Si", "C", "Si", "C", "Si", "C", "Si", "C", "Si", "C", "Si", "C", "C", "Si", "C", "Si", "C", "Si", "Si", "C", "Si", "C", "Si", "C", "C", "C", "Si", "Si", "Si", "Si", "C", "C", "Lu", "Lu", "B", "B", "B", "B", "B", "Lu", "B", "B", "B", "Lu", "Lu", "B", "B", "B", "B", "Lu", "B", "B", "B", "B", "Lu", "Lu", "B", "B", "B", "B", "Lu", "Lu"], "cartesian_positions_angstrom": [[-0.182, 1.626, -14.715], [-0.702, 4.188, -14.719], [-2.748, 7.777, -14.708], [0.321, 5.631, -14.703], [-3.774, 6.321, -14.691], [-3.268, 3.808, -14.663], [1.385, 3.794, -13.119], [-1.222, 3.477, -13.109], [-2.207, 2.014, -13.111], [-5.338, 4.142, -13.085], [-1.735, 6.001, -13.056], [-4.318, 5.553, -13.05], [-0.691, 4.252, -11.685], [-2.802, 7.678, -11.623], [0.424, 5.58, -11.595], [-3.841, 6.246, -11.48], [-0.238, 1.834, -11.448], [-3.08, 3.747, -10.914], [1.042, 5.747, -10.142], [-4.503, 5.612, -10.123], [-5.633, 4.139, -9.932], [-0.416, 4.634, -9.758], [1.578, 2.223, -8.542], [-1.622, 2.225, -8.505], [-0.029, 3.259, -8.495], [-3.105, 3.285, -8.451], [-3.009, 7.588, -8.419], [-1.444, 6.453, -8.403], [1.537, 5.424, -6.98], [-4.616, 5.485, -6.97], [-3.096, 4.353, -6.962], [0.023, 0.021, -6.922], [-0.001, 4.326, -6.91], [-1.539, 5.404, -6.866], [-1.536, 6.533, -5.375], [-3.085, 3.27, -5.391], [-4.61, 6.534, -5.397], [-3.074, 7.632, -5.388], [-1.549, 2.172, -5.407], [0.002, 3.249, -5.381], [-3.079, 4.354, -3.848], [-1.539, 5.442, -3.848], [-6.157, 4.354, -3.848], [-4.618, 5.442, -3.848], [0.0, 4.354, -3.848], [-1.539, 1.088, -3.848], [-1.539, 6.531, -2.309], [-3.079, 3.265, -2.309], [-4.618, 6.531, -2.309], [-3.079, 7.619, -2.309], [-1.539, 2.177, -2.309], [0.0, 3.265, -2.309], [-3.079, 4.354, -0.77], [-1.539, 5.442, -0.77], [-6.157, 4.354, -0.77], [-4.618, 5.442, -0.77], [0.0, 4.354, -0.77], [-1.539, 1.088, -0.77], [-1.539, 6.531, 0.77], [-3.079, 3.265, 0.77], [-4.618, 6.531, 0.77], [-3.079, 7.619, 0.77], [-1.539, 2.177, 0.77], [0.0, 3.265, 0.77], [-3.079, 4.354, 2.309], [-1.539, 5.442, 2.309], [-6.157, 4.354, 2.309], [-4.618, 5.442, 2.309], [0.0, 4.354, 2.309], [-1.539, 1.088, 2.309], [-1.539, 6.531, 3.848], [-3.079, 3.265, 3.848], [-4.618, 6.531, 3.848], [-3.079, 7.619, 3.848], [-1.539, 2.177, 3.848], [0.0, 3.265, 3.848], [-3.078, 4.358, 5.389], [-1.535, 5.444, 5.396], [-6.159, 4.35, 5.388], [-4.621, 5.442, 5.4], [0.001, 4.35, 5.392], [-1.54, 1.084, 5.376], [-1.537, 2.175, 6.91], [-3.076, 7.602, 6.922], [-3.072, 3.277, 6.928], [-1.53, 6.534, 6.942], [-0.008, 3.268, 6.932], [1.53, 2.171, 6.953], [1.539, 5.401, 8.402], [-3.079, 8.679, 8.452], [-3.054, 4.372, 8.465], [-1.537, 5.483, 8.514], [-0.019, 4.35, 8.504], [-4.618, 5.421, 8.522], [-1.443, 2.096, 9.941], [-3.007, 3.23, 9.959], [-0.025, 3.28, 9.992], [-3.107, 7.611, 10.037], [1.458, 2.221, 10.048], [-1.5, 6.575, 10.085], [-0.418, 0.283, 11.296], [-2.551, 4.133, 11.472], [-1.42, 5.607, 11.665], [-5.113, 5.742, 11.684], [-0.002, 3.74, 12.464], [-3.316, 6.178, 12.99], [-0.761, 6.24, 13.021], [0.426, 1.214, 13.134], [-2.803, 3.319, 13.164], [2.385, 4.244, 13.224], [-1.24, 5.546, 14.593], [-1.736, 1.638, 14.596], [-2.261, 4.134, 14.626], [0.869, 2.004, 14.651], [1.855, 3.468, 14.651], [-4.773, 3.783, 14.661], [-0.192, 3.797, 16.204], [-0.699, 6.312, 16.231], [0.318, 1.268, 16.244], [-2.751, 3.414, 16.249], [2.371, 4.178, 16.259], [-3.264, 5.97, 16.256], [0.833, 1.994, 17.847], [-2.236, 4.144, 17.849], [1.853, 3.438, 17.852], [-1.214, 5.59, 17.843], [-1.731, 1.619, 17.848], [-4.809, 3.794, 17.851], [2.371, 4.171, 19.454], [-0.698, 6.321, 19.452], [0.312, 1.261, 19.449], [-2.755, 3.413, 19.458], [-0.193, 3.796, 19.452], [-3.271, 5.971, 19.45]]}, "structure_relaxed_in_r2scan": {"lattice_angstrom": [[3.079, 4.354, 0.0], [-6.157, 4.354, 0.0], [1.545, -2.188, 35.793]], "species": ["Lu", "B", "B", "B", "B", "Lu", "Lu", "B", "B", "B", "Lu", "B", "B", "B", "B", "B", "Lu", "Lu", "C", "C", "Si", "Si", "Si", "Si", "C", "C", "C", "Si", "C", "C", "Si", "Si", "Si", "C", "Si", "C", "Si", "C", "Si", "C", "Si", "C", "Si", "C", "Si", "C", "Si", "C", "Si", "C", "Si", "C", "Si", "C", "Si", "C", "Si", "C", "Si", "C", "Si", "C", "Si", "C", "Si", "C", "Si", "C", "Si", "C", "Si", "C", "Si", "C", "Si", "C", "Si", "C", "Si", "C", "Si", "C", "Si", "C", "C", "Si", "C", "Si", "C", "Si", "Si", "C", "Si", "C", "Si", "C", "C", "C", "Si", "Si", "Si", "Si", "C", "C", "Lu", "Lu", "B", "B", "B", "B", "B", "Lu", "B", "B", "B", "Lu", "Lu", "B", "B", "B", "B", "Lu", "B", "B", "B", "B", "Lu", "Lu", "B", "B", "B", "B", "Lu", "Lu"], "cartesian_positions_angstrom": [[-0.207, 1.628, -14.699], [-0.716, 4.195, -14.712], [-2.781, 7.793, -14.702], [0.305, 5.648, -14.702], [-3.802, 6.326, -14.694], [-3.29, 3.818, -14.677], [1.373, 3.801, -13.101], [-1.221, 3.477, -13.117], [-2.217, 2.026, -13.098], [-5.373, 4.163, -13.094], [-1.764, 6.017, -13.052], [-4.358, 5.574, -13.059], [-0.716, 4.272, -11.688], [-2.81, 7.687, -11.62], [0.401, 5.598, -11.597], [-3.857, 6.251, -11.493], [-0.259, 1.867, -11.401], [-3.067, 3.762, -10.906], [1.037, 5.732, -10.147], [-4.496, 5.627, -10.122], [-5.629, 4.148, -9.929], [-0.433, 4.646, -9.758], [1.586, 2.235, -8.534], [-1.616, 2.217, -8.498], [-0.031, 3.267, -8.506], [-3.099, 3.278, -8.454], [-2.999, 7.598, -8.412], [-1.449, 6.463, -8.387], [1.543, 5.416, -6.978], [-4.612, 5.488, -6.965], [-3.096, 4.358, -6.958], [0.031, 0.021, -6.917], [-0.002, 4.324, -6.909], [-1.537, 5.406, -6.86], [-1.536, 6.531, -5.37], [-3.084, 3.268, -5.393], [-4.607, 6.536, -5.396], [-3.069, 7.63, -5.384], [-1.547, 2.171, -5.408], [0.004, 3.249, -5.381], [-3.079, 4.354, -3.848], [-1.539, 5.442, -3.848], [-6.157, 4.354, -3.848], [-4.618, 5.442, -3.848], [0.0, 4.354, -3.848], [-1.539, 1.088, -3.848], [-1.539, 6.531, -2.309], [-3.079, 3.265, -2.309], [-4.618, 6.531, -2.309], [-3.079, 7.619, -2.309], [-1.539, 2.177, -2.309], [0.0, 3.265, -2.309], [-3.079, 4.354, -0.77], [-1.539, 5.442, -0.77], [-6.157, 4.354, -0.77], [-4.618, 5.442, -0.77], [0.0, 4.354, -0.77], [-1.539, 1.088, -0.77], [-1.539, 6.531, 0.77], [-3.079, 3.265, 0.77], [-4.618, 6.531, 0.77], [-3.079, 7.619, 0.77], [-1.539, 2.177, 0.77], [0.0, 3.265, 0.77], [-3.079, 4.354, 2.309], [-1.539, 5.442, 2.309], [-6.157, 4.354, 2.309], [-4.618, 5.442, 2.309], [0.0, 4.354, 2.309], [-1.539, 1.088, 2.309], [-1.539, 6.531, 3.848], [-3.079, 3.265, 3.848], [-4.618, 6.531, 3.848], [-3.079, 7.619, 3.848], [-1.539, 2.177, 3.848], [0.0, 3.265, 3.848], [-3.074, 4.358, 5.388], [-1.532, 5.444, 5.395], [-6.158, 4.35, 5.387], [-4.619, 5.44, 5.4], [0.004, 4.349, 5.392], [-1.538, 1.084, 5.373], [-1.535, 2.173, 6.903], [-3.074, 7.601, 6.922], [-3.066, 3.275, 6.923], [-1.526, 6.537, 6.938], [-0.004, 3.265, 6.934], [1.533, 2.169, 6.952], [1.543, 5.402, 8.396], [-3.078, 8.675, 8.45], [-3.046, 4.372, 8.457], [-1.532, 5.487, 8.506], [-0.017, 4.355, 8.498], [-4.612, 5.414, 8.521], [-1.448, 2.105, 9.924], [-2.997, 3.24, 9.951], [-0.019, 3.274, 9.994], [-3.108, 7.618, 10.047], [1.464, 2.214, 10.04], [-1.491, 6.585, 10.075], [-0.433, 0.289, 11.298], [-2.547, 4.142, 11.469], [-1.416, 5.622, 11.662], [-5.12, 5.728, 11.688], [0.013, 3.756, 12.447], [-3.335, 6.214, 12.942], [-0.776, 6.244, 13.034], [0.404, 1.236, 13.138], [-2.807, 3.327, 13.16], [2.365, 4.264, 13.228], [-1.276, 5.565, 14.6], [-1.761, 1.655, 14.592], [-2.291, 4.155, 14.634], [0.864, 2.018, 14.639], [1.862, 3.468, 14.658], [-4.781, 3.793, 14.642], [-0.207, 3.809, 16.218], [-0.719, 6.317, 16.235], [0.31, 1.284, 16.244], [-2.777, 3.43, 16.242], [2.366, 4.186, 16.253], [-3.281, 5.972, 16.24], [0.824, 2.01, 17.856], [-2.25, 4.163, 17.875], [1.844, 3.452, 17.86], [-1.231, 5.604, 17.859], [-1.743, 1.632, 17.838], [-4.813, 3.806, 17.85], [2.364, 4.187, 19.479], [-0.71, 6.339, 19.46], [0.305, 1.275, 19.475], [-2.77, 3.426, 19.476], [-0.203, 3.808, 19.496], [-3.274, 5.982, 19.485]]}}], "run_times": ["structure search with the learned potential PET-MAD, 2 runs (134 to 167 atoms): 841 to 1,065 s each on 16 vCPUs (AMD EPYC).", "r²SCAN relaxation in our DFT code (134 atoms): 256 s on 16 vCPUs (Intel Xeon).", "r²SCAN single point in our DFT code (134 atoms): 352 s on 16 vCPUs (AMD EPYC)."]}